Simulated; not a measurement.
{"formula": "Ba3Cr2O6", "space_group": "R-3c", "property": "relaxed structure and formation energy", "method": {"name": "r²SCAN+U (U = 1 eV on Cr)", "program": "dft", "known_error": "On oxides and halides with a U in our tests, it missed measured formation enthalpies by 0.03 eV per atom and volumes by 1% on average. Its competing phases and elements may have used any of our builds. Put on one zero, their energies agreed within 0.13 meV per atom in nine of ten, but about one magnetic run in fifty ended in another state."}, "notes": ["A learned potential took the relaxation's first steps, and DFT finished it. No distortion of lower symmetry was looked for, except any that an order of spins or orbitals brings, so the crystal may be unstable against one.", "The hull is built from a list of measured and predicted phases of these elements, in the same method. Most of those were relaxed by a learned potential and then loosely by DFT, which in a few left the potential's cell as it was.", "The energies of the metals with a U, and of O₂, F₂ and Cl₂, each have a shift that is fitted to measured formation enthalpies.", "A label such as Cr1 counts that element's sites, in the structure's order.", "The formation energy is relative to bcc Ba, Cr's fitted energy and O₂'s fitted energy.", "Our list of phases has no other structure of this formula, so none was compared.", "In our tests on oxides, the gap in r²SCAN with a U missed measured ones by 0.5 eV on average, and was about as often too wide as too narrow.", "r²SCAN+U can choose the wrong magnetic order, or give one to a crystal that really has none."], "values": {"formation_energy_eV_per_atom": -2.703, "energy_above_hull_meV_per_atom": 0, "band_gap_eV": 2.6, "gap_is_direct": false, "least_direct_gap_eV": 2.69, "density_g_per_cm3": 6.26, "volume_Å3_per_atom": 14.76, "magnetic_order": "ferrimagnetic", "kind_of_order_is_decided_in_this_method": true, "net_moment_μB_per_formula_unit": 0.0, "dimensions_of_bonding": 3, "is_polar": false, "nearest_neighbours_Å": {"Cr–O": 2.01, "Ba–O": 2.65}, "neighbours": {"Ba": "8 O at 2.65 to 2.96 Å", "Cr1": "6 O at 2.08 Å [distorted CrO₆ trigonal prism]", "Cr2": "6 O at 2.01 Å [CrO₆ octahedron, angles 82 to 98°]", "O": "2 Cr at 2.01 and 2.08 Å (83° apart) and 4 Ba at 2.65 to 2.96 Å"}, "shortest_distances_of_other_pairs_Å": {"Cr–Cr": 2.71, "Ba–Cr": 3.36, "Ba–Ba": 3.67}, "lowest_mixture_of_other_formulas": [{"formula": "BaCr2O4", "space_group": "Pmmn", "share_of_atoms": 0.636, "formation_energy_eV_per_atom": -2.611, "structure_is_from": "the Materials Project"}, {"formula": "BaO", "space_group": "Fm-3m", "share_of_atoms": 0.364, "formation_energy_eV_per_atom": -2.833, "structure_is_from": "the Materials Project"}], "energy_above_that_mixture_meV_per_atom": -11}, "structure": {"cell": {"a": 10.179, "c": 10.856}, "sites": [["Ba", "18e", 0.3667, 0, 0.25], ["Cr", "6a", 0, 0, 0.25], ["Cr", "6b", 0, 0, 0], ["O", "36f", 0.0297, 0.1625, 0.3798]], "relaxed_in": "r²SCAN+U (U = 1 eV on Cr)", "before_relaxation": {"source": "a guess, made by putting other elements into another crystal's structure, and relaxing or resizing it with learned potentials", "space_group": "R-3c", "cell": {"a": 10.132, "c": 10.955}, "sites": [["Ba", "18e", 0.3669, 0, 0.25], ["Cr", "6a", 0, 0, 0.25], ["Cr", "6b", 0, 0, 0], ["O", "36f", 0.0277, 0.1614, 0.3798]]}}, "notes_on_the_results": {"notes": ["Through its 8 O, Ba shares faces with 4 Ba and 2 Cr, edges with 4 Ba and 3 Cr, and corners with 4 Ba and 4 Cr. Through its 6 O, Cr1 shares faces with 2 Cr, edges with 9 Ba, and corners with 6 Ba. Through its 6 O, Cr2 shares faces with 6 Ba and 2 Cr, and corners with 6 Ba.", "The relaxed crystal is itself among the listed phases, one built by analogy with a form of Ba₃Cr₂S₆.", "Occupations of the d shells' natural orbitals, out of 1 for each spin, with U = 1 eV on Cr: Cr1, majority 0.98 × 2, 0.97, 0.31 × 2 and minority 0.23 × 2, 0.11 × 3; Cr2, majority 0.98 × 2, 0.97, 0.32 × 2 and minority 0.25 × 2, 0.12, 0.10 × 2.", "The band gap runs from the top of the valence bands at a point near k = (0, 0, 1.13) in the spin of the negative moments to the bottom of the conduction bands at the zone-boundary point k = (0, 1, 0.5) in the other. At their nearest, the two edges' k-points lie 0.22 Å⁻¹ apart. The least direct gap within one spin lies at the zone-boundary point k = (0.5, 0.5, 0). Here k is in the reciprocal axes of the conventional cell."]}, "run_times": {"relaxation_and_ground_state": ["The learned potential PET-OMat, first guess at the structure, which DFT may not use (22 atoms): 13 s on 4 vCPUs (AMD EPYC).", "r²SCAN+U single point, 5 runs (22 atoms, spin-polarised): from 18 s (32 k-points) to 33 s (54 k-points, light settings) on 4 vCPUs (AMD EPYC), summing to 1.9 min.", "r²SCAN+U single point, 9 runs (spin-polarised): from 8 s (22 atoms, 54 k-points, light settings) to 37 s (44 atoms, 64 k-points) on 16 vCPUs (AMD EPYC), summing to 2.8 min.", "r²SCAN+U relaxation, 4 runs (spin-polarised): from 14 s (22 atoms, 32 k-points, 6 steps) to 40 s (44 atoms, 20 k-points, 5 steps) on 16 vCPUs (AMD EPYC), summing to 93 s.", "r²SCAN+U single point (22 atoms, 54 k-points, light settings): 19 s on 4 vCPUs (AMD EPYC).", "r²SCAN+U single point with band energies, 2 runs (22 atoms, 128 k-points, spin-polarised): 18 s (bands at 29 k-points) and 20 s (bands at 30 k-points) on 16 vCPUs (AMD EPYC).", "Together these used 90 vCPU-minutes."]}}